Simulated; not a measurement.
{"material": "K₀.₅Na₀.₅SbO₃/La₀.₅Bi₀.₅Al₀.₇₅In₀.₂₅O₃ on SrTiO₃(001)", "family": "junctions of perovskite oxides", "design": {"substrate": "SrTiO3", "face": "001", "first": "K0.5Na0.5SbO3", "second": "La0.5Bi0.5Al0.75In0.25O3"}, "junction": "K₀.₅Na₀.₅SbO₃/La₀.₅Bi₀.₅Al₀.₇₅In₀.₂₅O₃ on SrTiO₃(001)", "structure": "perovskite", "substrate": "SrTiO₃", "face": "(001)", "method": {"program": "dft", "version": "0.2.0 for most permittivities and relaxations of superlattices", "settings": "PAW at 520 eV. Each layer is relaxed in r²SCAN as a strained bulk crystal. Its band edges are those of a dielectric-dependent hybrid, which is PBE0 with its share of exact exchange set once to the inverse of the layer's electronic permittivity in r²SCAN. r²SCAN adds the shifts from a finer k-mesh and from spin–orbit coupling. The potentials at the atoms of an r²SCAN superlattice line up the two layers, whose middles are held while the interfaces relax, and the barriers are the mean of its two interfaces'."}, "check_against_measurements": {"summary": "The barrier for holes was compared with five measured junctions (Schafranek et al., 2011; Treske et al., 2015; Baniecki et al., 2017; Kim et al., 2019; Hoffmann et al., 2026), which are too few for a verdict. Two of the five are photoemission values that their authors think 0.3 and 0.4 eV too small, and two more junctions were left out since laboratories disagree. Its mean error was 0.58 eV in a value, more than the measured values' mean size of 0.34 eV, and 0.43 eV in a change between two junctions, which beats predicting no change (0.73 eV) only through one of the five. Two barriers calculated as 1.1 eV were measured as 0.16 and 0.30 eV, and one calculated as −0.54 eV as 0.15 eV. HSE06, which hadn't been chosen beforehand, did better on the same five, with 0.37 eV in a value and 0.16 eV in a change. The barrier for electrons did worse than predicting no change, with a mean error of 1.2 eV on six junctions, whose values were derived from valence offsets and gaps, or from tunnelling fits that their authors call underestimates (Kim et al., 2017 and 2019; Cho et al., 2021). Alloys and the gaps are unchecked.", "properties": {"barrier for holes": {"bar": "missed, with too few cases, an error in a change of 0.43 eV, against a bar of 0.35 and 0.73 for predicting no change, and an error in a value of 0.58 eV, against a bar of 0.17", "least_change_taken_as_resolved": "0.75 eV"}}, "failed": {"barrier for electrons": "an error in a change of 0.83 eV, against a bar of 0.13 and 0.27 for predicting no change"}}, "warnings": "An alloy is one small ordered cell, the interfaces are undoped, and the atoms don't vibrate. Whether a layer could be grown, or would relax its strain, separate or take another structure, is untested. Each bulk layer keeps a centre of inversion, so a ferroelectric is calculated unpolarised. The superlattice's free planes can polarise. In five junctions with a titanate, barring their moves in the plane changed the r²SCAN line-up by up to 0.05 eV. Relaxed in the DFT code's r²SCAN, eleven alloys' lattice constants lay from 0.1% below to 0.8% above the interpolated ones, so an alloy's strains can be out by that much. Two B cations in equal amounts are in rock-salt order, whose gap may be far from a random alloy's. The layers share an AO plane at one interface and a BO₂ plane at the other, and the barriers are the mean of the two. Those planes leave no charge even where the cations' valences differ, so any electron gas is left out.", "definitions": "The barrier for electrons is the second layer's conduction edge less the first's, and that for holes is the first's valence edge less the second's. Of the four methods, the last is the result, and the only one that the check against measurements speaks of. The substrate only sets the lattice in the plane. Strain is positive under tension, against a lattice that in an alloy is interpolated linearly between calculated ones.", "barriers_from_the_first_layer_into_the_second_eV": {"r²SCAN": {"electrons": 3.399, "holes": -0.819}, "HSE06": {"electrons": 3.601, "holes": -1.108}, "dielectric-dependent hybrid": {"electrons": 3.527, "holes": -1.309}, "that hybrid with spin–orbit coupling": {"electrons": 2.865, "holes": -1.294}}, "calculated_alignment": "staggered (type II)", "layers": [{"material": "K₀.₅Na₀.₅SbO₃", "is_an_ordered_model_of_an_alloy": true, "strains_along_the_cell_vectors_in_the_plane_percent": [0.15, 0.15], "principal_strains_in_the_plane_percent": [0.15, 0.15], "strain_along_the_growth_percent": 0.66, "mean_bonds_A": {"Sb–O": 1.982}, "mean_B_O_B_angles_degrees": {"in the plane": 162.1, "across the plane": 162.2}, "electronic_permittivity_r2scan": 4.2, "share_of_exact_exchange": 0.238, "orbitals_of_the_edges_r2scan": {"valence": {"O 2p": 0.999}, "conduction": {"O 2s": 0.151, "O 2p": 0.489, "Sb 5s": 0.33, "K 4s": 0.013, "Na 3s": 0.015}}, "gap_eV": {"r²SCAN": 1.127, "HSE06": 1.933, "dielectric-dependent hybrid": 2.535, "that hybrid with spin–orbit coupling": 2.54}, "structure_before_relaxing_A": {"symbols": ["O", "O", "O", "O", "O", "O", "O", "O", "O", "O", "O", "O", "Sb", "Sb", "Sb", "Sb", "K", "Na", "K", "Na"], "cell": [[5.524, 0.0, 0.0], [0.0, 5.524, 0.0], [0.0, 0.0, 7.794219]], "positions": [[1.2429, 1.5191, -0.194851], [4.0049, 1.2429, 0.194851], [1.5191, 4.2811, -0.194851], [4.2811, 4.0049, 0.194851], [0.276207, 0.0, 1.948555], [2.485793, 2.762, 1.948555], [1.2429, 1.5191, 4.09196], [4.0049, 1.2429, 3.702259], [1.5191, 4.2811, 4.09196], [4.2811, 4.0049, 3.702259], [-0.276207, 0.0, 5.845665], [3.038207, 2.762, 5.845665], [0.0, 0.0, 0.0], [2.762, 2.762, 0.0], [0.0, 0.0, 3.89711], [2.762, 2.762, 3.89711], [2.762, 0.0, 1.948555], [0.0, 2.762, 1.948555], [2.762, 0.0, 5.845665], [0.0, 2.762, 5.845665]]}, "structure_after_relaxing_A": {"symbols": ["O", "O", "O", "O", "O", "O", "O", "O", "O", "O", "O", "O", "Sb", "Sb", "Sb", "Sb", "K", "Na", "K", "Na"], "cell": [[5.524, 0.0, 0.0], [0.0, 5.524, 0.0], [0.0, 0.0, 7.852325]], "positions": [[1.184198, 1.577803, 7.568361], [3.987895, 1.225893, 1e-06], [1.536105, 4.298107, 7.852324], [4.339802, 3.946197, 0.283964], [0.14879, 0.268087, 1.963081], [2.493908, 2.613235, 1.963081], [1.184198, 1.577803, 4.210126], [3.987895, 1.225893, 3.926161], [1.536105, 4.298107, 3.926164], [4.339802, 3.946197, 3.642199], [5.37521, -0.268087, 5.889244], [3.030092, 2.910765, 5.889244], [-0.0, -0.0, -0.0], [2.762, 2.762, -0.0], [-0.0, -0.0, 3.926163], [2.762, 2.762, 3.926163], [2.805374, -0.043367, 1.963081], [0.057631, 2.704575, 1.963081], [2.718626, 0.043367, 5.889244], [-0.057631, 2.819425, 5.889244]]}}, {"material": "La₀.₅Bi₀.₅Al₀.₇₅In₀.₂₅O₃", "is_an_ordered_model_of_an_alloy": true, "strains_along_the_cell_vectors_in_the_plane_percent": [0.97, 0.97], "principal_strains_in_the_plane_percent": [0.97, 0.97], "strain_along_the_growth_percent": 0.15, "mean_bonds_A": {"In–O": 2.134, "Al–O": 1.939}, "mean_B_O_B_angles_degrees": {"in the plane": 158.3, "across the plane": 156.7}, "electronic_permittivity_r2scan": 5.02, "share_of_exact_exchange": 0.199, "orbitals_of_the_edges_r2scan": {"valence": {"O 2p": 0.844, "Al 3p": 0.005, "Bi 6s": 0.12, "Bi 6p": 0.015}, "conduction": {"O 2s": 0.11, "O 2p": 0.149, "In 5s": 0.016, "Al 3p": 0.014, "La 5s": 0.005, "La 6s": 0.021, "La 5d": 0.042, "La 4f": 0.039, "Bi 6s": 0.009, "Bi 6p": 0.588}}, "gap_eV": {"r²SCAN": 3.708, "HSE06": 4.426, "dielectric-dependent hybrid": 4.753, "that hybrid with spin–orbit coupling": 4.112}, "structure_before_relaxing_A": {"symbols": ["O", "O", "O", "O", "O", "O", "O", "O", "O", "O", "O", "O", "In", "Al", "Al", "Al", "La", "Bi", "La", "Bi"], "cell": [[5.524, 0.0, 0.0], [0.0, 5.524, 0.0], [0.0, 0.0, 7.692375]], "positions": [[1.2429, 1.5191, -0.192313], [4.0049, 1.2429, 0.192313], [1.5191, 4.2811, -0.192313], [4.2811, 4.0049, 0.192313], [0.276194, 0.0, 1.923094], [2.485806, 2.762, 1.923094], [1.5191, 1.2429, 4.038501], [4.2811, 1.5191, 3.653874], [1.2429, 4.0049, 4.038501], [4.0049, 4.2811, 3.653874], [-0.276194, 0.0, 5.769281], [3.038194, 2.762, 5.769281], [0.0, 0.0, 0.0], [2.762, 2.762, 0.0], [0.0, 0.0, 3.846187], [2.762, 2.762, 3.846187], [2.762, 0.0, 1.923094], [0.0, 2.762, 1.923094], [2.762, 0.0, 5.769281], [0.0, 2.762, 5.769281]]}, "structure_after_relaxing_A": {"symbols": ["O", "O", "O", "O", "O", "O", "O", "O", "O", "O", "O", "O", "In", "Al", "Al", "Al", "La", "Bi", "La", "Bi"], "cell": [[5.524, 0.0, 0.0], [0.0, 5.524, 0.0], [-0.017407, -0.233515, 7.748948]], "positions": [[1.186907, 1.505675, 7.419212], [3.737905, 1.146277, 0.202855], [1.768688, 4.144207, 7.546093], [4.319686, 3.784809, 0.329736], [0.331731, -0.299355, 2.080324], [2.377498, 2.758116, 1.967826], [1.394987, 1.240288, 4.095322], [4.139685, 1.2903, 3.596332], [1.366908, 4.000185, 4.152616], [4.111606, 4.050196, 3.653626], [5.174863, 0.065839, 5.668624], [3.129095, 2.532368, 5.781122], [-0.0, 0.0, -0.0], [2.762, 2.762, -0.0], [-0.008703, -0.116758, 3.874474], [2.753297, 2.645242, 3.874474], [2.782504, -0.113782, 1.983244], [0.005938, 2.898955, 2.056046], [2.724089, -0.119733, 5.765704], [-0.023345, 2.39153, 5.692902]]}}], "superlattice": {"thicknesses_A": {"K₀.₅Na₀.₅SbO₃": 21.6, "La₀.₅Bi₀.₅Al₀.₇₅In₀.₂₅O₃": 25.2}, "atoms_held": [1, 3, 6, 8, 11, 14, 17, 20, 23, 26, 29, 31, 34, 36, 39, 42, 45, 48, 51, 53, 56, 59, 63, 66, 70, 73, 76, 79, 82, 85, 89, 92, 95, 98, 102, 105, 108, 111, 115, 118], "structure_before_relaxing_A": {"symbols": ["O", "O", "O", "O", "O", "O", "O", "O", "O", "O", "O", "O", "O", "O", "O", "O", "O", "O", "O", "O", "O", "O", "O", "O", "O", "O", "O", "O", "O", "O", "O", "O", "O", "Sb", "Sb", "Sb", "Sb", "Sb", "Sb", "Sb", "Sb", "Sb", "Sb", "Sb", "K", "K", "K", "Na", "Na", "Na", "K", "K", "Na", "Na", "Na", "O", "O", "O", "O", "O", "O", "O", "O", "O", "O", "O", "O", "O", "O", "O", "O", "O", "O", "O", "O", "O", "O", "O", "O", "O", "O", "O", "O", "O", "O", "O", "O", "O", "O", "O", "O", "O", "O", "O", "In", "In", "In", "Al", "Al", "Al", "Al", "Al", "Al", "Al", "Al", "Al", "Al", "La", "La", "La", "Bi", "Bi", "Bi", "La", "La", "La", "La", "Bi", "Bi", "Bi"], "cell": [[5.524, 0.0, 0.0], [0.0, 5.524, 0.0], [-0.056573, -0.758924, 46.777975]], "positions": [[1.127625, 0.818879, 46.494011], [1.184198, 1.577803, 7.568361], [1.184198, 1.577803, 15.420686], [3.987895, 1.225893, 7.852326], [3.987895, 1.225893, 15.704651], [1.536105, 4.298107, -1e-06], [1.536105, 4.298107, 7.852324], [1.536105, 4.298107, 15.704649], [4.339802, 3.946197, 8.136289], [4.339802, 3.946197, 15.988614], [0.14879, 0.268087, 1.963081], [0.14879, 0.268087, 9.815406], [0.14879, 0.268087, 17.667731], [2.493908, 2.613235, 1.963081], [2.493908, 2.613235, 9.815406], [2.493908, 2.613235, 17.667731], [1.184198, 1.577803, 4.210126], [1.184198, 1.577803, 12.062451], [1.184198, 1.577803, 19.914776], [3.987895, 1.225893, 3.926161], [3.987895, 1.225893, 11.778486], [3.987895, 1.225893, 19.630811], [1.536105, 4.298107, 3.926164], [1.536105, 4.298107, 11.778489], [1.536105, 4.298107, 19.630814], [4.339802, 3.946197, 3.642199], [4.339802, 3.946197, 11.494524], [4.339802, 3.946197, 19.346849], [5.37521, 5.255913, 5.889244], [5.37521, 5.255913, 13.741569], [3.030092, 2.910765, 5.889244], [3.030092, 2.910765, 13.741569], [3.030092, 2.910765, 21.593894], [0.0, 0.0, -0.0], [0.0, 0.0, 7.852325], [0.0, 0.0, 15.70465], [2.762, 2.762, 7.852325], [2.762, 2.762, 15.70465], [0.0, 0.0, 3.926163], [0.0, 0.0, 11.778488], [0.0, 0.0, 19.630813], [2.762, 2.762, 3.926163], [2.762, 2.762, 11.778488], [2.762, 2.762, 19.630813], [2.805374, 5.480633, 1.963081], [2.805374, -0.043367, 9.815406], [2.805374, -0.043367, 17.667731], [0.057631, 2.704575, 1.963081], [0.057631, 2.704575, 9.815406], [0.057631, 2.704575, 17.667731], [2.718626, 0.043367, 5.889244], [2.718626, 0.043367, 13.741569], [5.466369, 2.819425, 5.889244], [5.466369, 2.819425, 13.741569], [5.466369, 2.819425, 21.593894], [1.199962, 1.680812, 23.201395], [1.182555, 1.447297, 30.950343], [1.165148, 1.213782, 38.699291], [3.733553, 1.087899, 23.733986], [3.716146, 0.854384, 31.482934], [3.698739, 0.620869, 39.231882], [3.737905, 1.146277, 0.202855], [1.781743, 4.319344, 23.328276], [1.764336, 4.085829, 31.077224], [1.746929, 3.852314, 38.826172], [4.315334, 3.726431, 23.860867], [4.297927, 3.492916, 31.609815], [4.28052, 3.259401, 39.358763], [4.319686, 3.784809, 0.329736], [0.327379, -0.357733, 25.611455], [0.309972, 4.932752, 33.360403], [0.292565, 4.699237, 41.109351], [2.373146, 2.699738, 25.498957], [2.355739, 2.466223, 33.247905], [2.338332, 2.232708, 40.996853], [1.390635, 1.18191, 27.626453], [1.373228, 0.948395, 35.375401], [1.355821, 0.71488, 43.124349], [4.135333, 1.231922, 27.127463], [4.117926, 0.998407, 34.876411], [4.100519, 0.764892, 42.625359], [1.362556, 3.941807, 27.683747], [1.345149, 3.708292, 35.432695], [1.327742, 3.474777, 43.181643], [4.107254, 3.991818, 27.184757], [4.089847, 3.758303, 34.933705], [4.07244, 3.524788, 42.682653], [5.187918, 0.240976, 21.450807], [5.170511, 0.007461, 29.199755], [5.153104, -0.226054, 36.948703], [5.135697, -0.459569, 44.697651], [3.124743, 2.47399, 29.312253], [3.107336, 2.240475, 37.061201], [3.089929, 2.00696, 44.810149], [-0.004352, -0.058378, 23.531131], [-0.021759, -0.291893, 31.280079], [-0.039166, -0.525408, 39.029027], [2.757648, 2.703622, 23.531131], [2.740241, 2.470107, 31.280079], [2.722834, 2.236592, 39.029027], [2.762, 2.762, 0.0], [-0.013055, -0.175136, 27.405605], [-0.030462, -0.408651, 35.154553], [-0.047869, -0.642166, 42.903501], [2.748945, 2.586864, 27.405605], [2.731538, 2.353349, 35.154553], [2.714131, 2.119834, 42.903501], [2.778152, -0.17216, 25.514375], [2.760745, -0.405675, 33.263323], [2.743338, -0.63919, 41.012271], [0.001586, 2.840577, 25.587177], [-0.015821, 2.607062, 33.336125], [-0.033228, 2.373547, 41.085073], [2.737144, 0.055404, 21.547887], [2.719737, -0.178111, 29.296835], [2.70233, -0.411626, 37.045783], [2.684923, -0.645141, 44.794731], [-0.027697, 2.333152, 29.224033], [5.478896, 2.099637, 36.972981], [5.461489, 1.866122, 44.721929]]}, "structure_after_relaxing_A": {"symbols": ["O", "O", "O", "O", "O", "O", "O", "O", "O", "O", "O", "O", "O", "O", "O", "O", "O", "O", "O", "O", "O", "O", "O", "O", "O", "O", "O", "O", "O", "O", "O", "O", "O", "Sb", "Sb", "Sb", "Sb", "Sb", "Sb", "Sb", "Sb", "Sb", "Sb", "Sb", "K", "K", "K", "Na", "Na", "Na", "K", "K", "Na", "Na", "Na", "O", "O", "O", "O", "O", "O", "O", "O", "O", "O", "O", "O", "O", "O", "O", "O", "O", "O", "O", "O", "O", "O", "O", "O", "O", "O", "O", "O", "O", "O", "O", "O", "O", "O", "O", "O", "O", "O", "O", "In", "In", "In", "Al", "Al", "Al", "Al", "Al", "Al", "Al", "Al", "Al", "Al", "La", "La", "La", "Bi", "Bi", "Bi", "La", "La", "La", "La", "Bi", "Bi", "Bi"], "cell": [[5.524, 0.0, 0.0], [0.0, 5.524, 0.0], [-0.056573, -0.758924, 46.777975]], "positions": [[1.287138, 0.74409, 46.440482], [1.184198, 1.577803, 7.568361], [1.188234, 1.562099, 15.396353], [3.987895, 1.225893, 7.852326], [4.002301, 1.242282, 15.723402], [1.463865, 3.524383, 46.581893], [1.536105, 4.298107, 7.852324], [1.509856, 4.271812, 15.673215], [4.339802, 3.946197, 8.136289], [4.316489, 3.957772, 15.967613], [0.151242, 0.30602, 1.968982], [0.14879, 0.268087, 9.815406], [0.198914, 0.271131, 17.630395], [2.552197, 2.695593, 1.908681], [2.493908, 2.613235, 9.815406], [2.427758, 2.615607, 17.656556], [1.163248, 1.622977, 4.18744], [1.184198, 1.577803, 12.062451], [1.238985, 1.493837, 19.975018], [3.975777, 1.240467, 3.898042], [3.987895, 1.225893, 11.778486], [3.918806, 1.096156, 19.570545], [1.544695, 4.352184, 3.886937], [1.536105, 4.298107, 11.778489], [1.643001, 4.348707, 19.740858], [4.351619, 3.984054, 3.634225], [4.339802, 3.946197, 11.494524], [4.414552, 3.863949, 19.152203], [5.377861, 5.27009, 5.894401], [5.37521, 5.255913, 13.741569], [3.016576, 2.918875, 5.868577], [3.030092, 2.910765, 13.741569], [3.1269, 2.834723, 21.513574], [0.029782, 0.065679, 0.052072], [0.0, 0.0, 7.852325], [-0.003655, -0.00806, 15.682523], [2.762, 2.762, 7.852325], [2.752051, 2.756001, 15.694507], [-0.001189, 0.033278, 3.941792], [0.0, 0.0, 11.778488], [-0.001817, -0.054067, 19.561434], [2.755796, 2.792678, 3.860896], [2.762, 2.762, 11.778488], [2.820711, 2.745973, 19.608162], [2.819834, 5.516992, 1.883008], [2.805374, -0.043367, 9.815406], [2.79106, -0.071147, 17.61943], [0.05556, 2.760102, 1.986763], [0.057631, 2.704575, 9.815406], [0.054652, 2.658432, 17.526324], [2.716295, 0.06007, 5.871797], [2.718626, 0.043367, 13.741569], [5.458265, 2.833582, 5.878693], [5.466369, 2.819425, 13.741569], [5.524364, 2.840449, 21.798147], [1.310607, 1.594245, 23.254313], [1.182555, 1.447297, 30.950343], [1.179463, 1.193672, 38.685526], [3.794663, 1.148758, 23.737593], [3.716146, 0.854384, 31.482934], [3.696556, 0.596994, 39.236255], [4.055397, 1.337223, -0.149604], [1.753717, 4.2878, 23.447281], [1.764336, 4.085829, 31.077224], [1.754924, 3.842479, 38.885742], [4.246569, 3.805196, 23.950585], [4.297927, 3.492916, 31.609815], [4.281356, 3.246657, 39.389425], [4.338877, 4.006794, 0.082059], [0.326581, -0.341741, 25.649736], [0.309972, 4.932752, 33.360403], [0.23907, 4.693273, 41.143972], [2.395134, 2.665978, 25.567453], [2.355739, 2.466223, 33.247905], [2.357232, 2.140071, 41.026167], [1.403055, 1.179427, 27.667076], [1.373228, 0.948395, 35.375401], [1.463682, 0.543331, 43.119234], [4.15805, 1.257722, 27.163115], [4.117926, 0.998407, 34.876411], [4.144652, 0.718197, 42.874579], [1.36436, 3.949603, 27.712424], [1.345149, 3.708292, 35.432695], [1.217505, 3.327777, 43.118193], [4.106349, 4.008999, 27.205064], [4.089847, 3.758303, 34.933705], [4.013493, 3.492354, 42.738973], [5.21496, -0.285126, 21.45546], [5.165029, 0.007804, 29.21675], [5.153104, -0.226054, 36.948703], [5.253795, -0.900857, 44.817734], [3.125332, 2.486913, 29.330965], [3.107336, 2.240475, 37.061201], [2.976124, 2.192316, 44.845492], [0.009937, -0.006697, 23.562031], [-0.021759, -0.291893, 31.280079], [-0.038277, -0.534663, 39.037184], [2.717274, 2.713537, 23.682805], [2.740241, 2.470107, 31.280079], [2.732557, 2.217197, 39.040177], [2.744786, 2.792937, 0.064694], [-0.006272, -0.16131, 27.432862], [-0.030462, -0.408651, 35.154553], [-0.016203, -0.607132, 42.962802], [2.741237, 2.597258, 27.440608], [2.731538, 2.353349, 35.154553], [2.648126, 2.058795, 42.933915], [2.766956, -0.13059, 25.558417], [2.760745, -0.405675, 33.263323], [2.748189, -0.64444, 41.021222], [-0.048648, 2.884451, 25.596035], [-0.015821, 2.607062, 33.336125], [-0.018163, 2.404203, 41.16504], [2.708304, 0.118007, 21.763381], [2.723363, -0.175332, 29.313295], [2.70233, -0.411626, 37.045783], [2.690358, -0.698577, 44.779157], [-0.028924, 2.342064, 29.225425], [5.478896, 2.099637, 36.972981], [5.234584, 2.211048, 44.882294]]}}, "run_times": ["r²SCAN relaxation of a strained layer in the DFT code, 4 runs (20 atoms): 26 to 121 s each on 16 vCPUs (AMD EPYC, Intel Xeon).", "r²SCAN bands and permittivity of a strained layer in the DFT code, 2 runs (20 atoms): 82 to 126 s each on 16 vCPUs (AMD EPYC).", "r²SCAN, HSE06, dielectric-dependent hybrid and spin–orbit levels of a strained layer in the DFT code, 2 runs (20 atoms): 86 to 323 s each on 16 vCPUs (AMD EPYC, Intel Xeon).", "r²SCAN relaxation of the superlattice (120 atoms): 355 s on 16 vCPUs (Intel Xeon)."]}